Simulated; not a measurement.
{"formula": "AgMn(SeO4)2", "space_group": "P-1", "property": "dielectric response", "method": {"name": "r²SCAN finite displacements for the vibrations and the Born charges, by forces and Berry phases, and HSE06 perturbation theory for the electronic permittivity, at 0 K, in its magnetic order", "program": "dft", "known_error": "In our tests of this method on magnetic insulators in which HSE06 gave a value, most of them with a U, the electronic permittivity was typically 5% from the measured one (12 crystals, whose mean errors reached 10%), and the static one typically 7% (15, many measured at room temperature, whose mean errors reached 21%)."}, "notes": ["Perturbation theory here doesn't take r²SCAN with spin, so the electronic permittivity is HSE06's, on the same structure.", "The indices and the reflectance, at normal incidence, hold well below the gap and above the vibrations, and the polarisability is by Clausius and Mossotti's relation. A single permittivity is a mean over directions, and the single index and the reflectance follow from the mean electronic permittivity. The principal indices are listed lowest first, and the birefringence is their spread.", "Tensors have x along a and y in the plane of a and b, and a Born tensor is that of the atom at its site's listed position, with a row for each direction of the field. An element's sites are numbered in the structure's order.", "The listed frequencies are harmonic, at Γ and transverse, with each degenerate set given once, and a negative one is imaginary. Stability away from Γ wasn't calculated.", "The remaining notes are on the crystal's structure and ground state.", "r²SCAN can choose the wrong magnetic order, or give one to a crystal that really has none."], "caution": "Some of these results are doubtful; see the notes after them.", "structure": {"cell": {"a": 4.806, "b": 4.879, "c": 7.811, "alpha": 75.79, "beta": 73.01, "gamma": 62.22}, "sites": [["Ag", "1a", 0, 0, 0], ["Mn", "1h", 0.5, 0.5, 0.5], ["Se", "2i", 0.2299, 0.2437, 0.2639], ["O", "2i", 0.1191, 0.4701, 0.6538], ["O", "2i", 0.2207, 0.9021, 0.3282], ["O", "2i", 0.3061, 0.3191, 0.0458], ["O", "2i", 0.4782, 0.7564, 0.6601]], "relaxed_in": "r²SCAN", "starting_structure": "a calculated one from the Alexandria database"}, "values": {"static_permittivity": null, "electronic_permittivity": 3.56, "ionic_permittivity": null, "refractive_index": 1.89, "principal_refractive_indices": [1.8, 1.913, 1.947], "birefringence": 0.147, "reflectance_below_the_gap": 0.094, "electronic_polarisability_Å3_per_formula_unit": 16.9, "static_permittivity_tensor": null, "electronic_permittivity_tensor": [[3.78, 0.05, 0.01], [0.05, 3.42, 0.21], [0.01, 0.21, 3.5]], "born_charges_e": [{"site": "Ag", "mean": 1.52, "tensor": [[1.62, 0, 0.07], [0.07, 1.51, 0.11], [0.13, 0.05, 1.43]]}, {"site": "Mn", "mean": 3.66, "tensor": [[4.21, 1.15, 0.07], [-0.7, 3.38, 0.29], [-0.19, 0.32, 3.38]]}, {"site": "Se", "mean": 4.03, "tensor": [[4.45, -0.85, -0.01], [0.76, 3.77, 0.33], [0.17, 0.41, 3.87]]}, {"site": "O1", "mean": -1.81, "tensor": [[-2.36, 0.9, 1.04], [0.65, -1.56, -0.51], [0.86, -0.43, -1.5]]}, {"site": "O2", "mean": -1.54, "tensor": [[-1.2, -0.06, -0.07], [-0.26, -2.11, 0.59], [-0.09, 0.35, -1.32]]}, {"site": "O3", "mean": -1.45, "tensor": [[-1.25, 0.08, -0.02], [-0.15, -1.19, -0.01], [-0.01, 0.01, -1.92]]}, {"site": "O4", "mean": -1.82, "tensor": [[-2.55, -0.64, -1.01], [-0.68, -1.36, -0.59], [-0.89, -0.53, -1.54]]}], "infrared_active_frequencies_cm-1": [-48, 17, 63, 91, 119, 211, 241, 273, 299, 326, 347, 376, 481, 507, 755, 789, 860, 904], "permittivity_that_each_adds": null, "other_optical_frequencies_cm-1": [111, 126, 147, 169, 194, 311, 337, 349, 399, 433, 460, 724, 827, 861, 942], "highest_polar_longitudinal_frequency_cm-1": 952}, "ground_state": {"method": "r²SCAN", "program": "dft", "energy_above_hull_meV_per_atom": 94, "magnetic_order": "antiferromagnetic"}, "notes_on_the_results": {"notes": ["The static permittivity is too unsure to count as a result. A vibration at Γ is imaginary, at 48i cm⁻¹, so in r²SCAN the crystal would distort, unless zero-point motion or heat holds it. The ions' response holds only at a minimum. Moving the atoms along the vibration at 48i cm⁻¹ would lower the space group to P1. From the electrons and the real vibrations alone, the static permittivity would be principal values of 7.30, 11.2 and 55.7, with a mean of 24.8. That leaves out a polar vibration that came out imaginary or at zero, so a real crystal's value may be far higher for a field along that vibration's dipole.", "The lowest optical vibration's kinetic energy is 68% Ag, 19% O and 11% Se, and the highest one's 78% O and 22% Se.", "By site, the lowest vibration's kinetic energy is 68% Ag, 12% O3 and 11% Se.", "Where the gap without exact exchange is narrow or closed, as it is here, HSE06's electronic permittivity can be far off.", "Whether it has a gap depends on its magnetic state, since it is a metal in at least one other that was tried.", "The structure's symmetry forbids piezoelectricity.", "For comparison, the crystal was relaxed again and calculated wholly in PBEsol, with a U of 3.9 eV on Mn. Its volume there is 23.3% larger. Its gap on the k-mesh is then 0.82 eV. That gives a mean electronic permittivity of 3.93 and a static one of 6.77, with the lowest vibration at 45 cm⁻¹. That relaxation, and any run in PBEsol with phonons or Berry phases, count in this record's times, but not in its values.", "The remaining notes are on the crystal's structure and ground state.", "The crystal's relaxation began in space group R-3 with 12 atoms in the primitive cell, and didn't keep that symmetry.", "Without a U, the gap in r²SCAN of a compound with moments on an open d shell can be several times too narrow."]}, "run_times": {"this_property": ["r²SCAN finite-difference Γ-point phonons with their ground state (24 atoms, 84 k-points, spin-polarised): 23 min on 16 vCPUs (Intel Xeon).", "r²SCAN single point with Berry-phase polarisation, 37 runs (24 atoms, 200 k-points, spin-polarised): 40 s to 4.9 min each on 16 vCPUs (Intel Xeon), summing to 74 min.", "HSE06 single point (24 atoms, 36 k-points, spin-polarised): 2.1 min on 16 vCPUs (Intel Xeon).", "HSE06 DFPT permittivity and Born charges with their ground state (24 atoms, 36 k-points, further k-points of its own for the field's response, spin-polarised): 12 min on 32 vCPUs (Intel Xeon).", "PBEsol+U single point, 4 runs (24 atoms, spin-polarised): from 10 s (36 k-points) to 37 s (128 k-points) on 16 vCPUs (Intel Xeon), summing to 87 s.", "PBEsol+U single point, 2 runs (24 atoms, 16 k-points, spin-polarised, light settings): 18 s each on 4 vCPUs (Intel Xeon).", "PBEsol+U search for the lowest filling of the orbitals, 2 runs (24 atoms, 12 k-points, spin-polarised, light settings): 18 to 19 s each on 4 vCPUs (Intel Xeon).", "PBEsol+U relaxation, 2 runs (24 atoms, spin-polarised): 17 s (54 k-points, 2 steps) and 66 s (36 k-points, 16 steps) on 16 vCPUs (Intel Xeon).", "PBEsol+U single point with band energies, 3 runs (24 atoms, 112 k-points, spin-polarised): from 17 s (bands at 15 k-points) to 63 s (bands at 225 k-points) on 16 vCPUs (Intel Xeon), summing to 1.8 min.", "PBEsol+U DFPT Γ-point phonons, permittivity and Born charges with their ground state (24 atoms, 72 k-points, further k-points of its own for the field's response, spin-polarised): 6.9 min on 16 vCPUs (Intel Xeon).", "Together these used 36 vCPU-hours."]}}